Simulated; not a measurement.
{"formula": "AgMgVO4", "space_group": "Pnma", "property": "point defect", "of": {"defect": "Al on Mg's site"}, "method": {"name": "r²SCAN supercell at one k-point, searched from several starting structures in PBEsol, corrected for its size, and set against HSE06's band edges", "program": "VASP 6.6.1, with our DFT code for the band edges and the permittivity, and pydefect 0.10.1 for the correction", "known_error": "Twenty donors' levels were 0.15 eV from measured ones on average, but the seven deeper than 0.1 eV were 0.4 off and the worst 1.4; formation energies were 0.5 eV off for Schottky and Frenkel pairs, nearly all in halides, and a like calculation of neutral oxygen vacancies was 0.8 eV off."}, "notes": ["Charges from +1 to −3 were calculated, in a supercell of 112 atoms whose images lie 11.6 Å apart. There, at one mean-value k-point, away from Γ, VASP relaxed 21 defect structures with PBEsol, and then, with r²SCAN, the best at each charge that the defect held. A relaxation stops, often at its first step in the second functional, once it is predicted to gain under 4 meV more in the first or 8 meV in the second, and that gain is counted. One that runs out of steps may have up to 50 meV left. The size correction (after Kumagai and Oba) uses a static permittivity of 13 to 30 by axis.", "Only the nearest neighbours are listed, so longer bonds may be left out.", "The remaining notes are on the crystal's structure and ground state.", "r²SCAN puts Cu's and Ag's filled d levels too high, so such a compound's gap is typically 0.8 to 1.5 eV too narrow, and can close."], "caution": "Some of these results are doubtful; see the notes after them.", "structure": {"cell": {"a": 9.408, "b": 6.705, "c": 5.315}, "sites": [["Ag", "4c", 0.1507, 0.25, 0.4973], ["Mg", "4a", 0, 0, 0], ["V", "4c", 0.3218, 0.25, 0.023], ["O", "4c", 0.1348, 0.25, 0.0584], ["O", "4c", 0.3841, 0.25, 0.7141], ["O", "8d", 0.1144, 0.5516, 0.6833]], "relaxed_in": "r²SCAN", "starting_structure": "a calculated one from the Materials Project"}, "values": {"stable_charges": null, "transition_levels": null, "formation_energy_with_fermi_level_at_valence_band_top_eV": null, "formation_energy_with_fermi_level_in_mid_gap_eV": null}, "ground_state": {"method": "r²SCAN", "program": "our DFT code", "energy_above_hull_meV_per_atom": 11, "magnetic_order": "none"}, "notes_on_the_results": {"notes": ["The band edges are HSE06's, by our DFT code, 3.8 eV apart. Aligned by the mean electrostatic potential, HSE06's valence-band top lies 0.80 eV below r²SCAN's, and its conduction-band bottom 0.44 eV above r²SCAN's, whose gap is 2.58 eV with the supercell's settings. Unless it is said below, a deep level stays put while those edges move, so its depth changes by that edge's shift.", "The defect's levels aren't settled, since at a charge of −1, −2 and −3 a run didn't finish or didn't settle.", "The study goes on without counting those runs of the defect, so none of the numbers below is settled. That leaves no calculated state at a charge of −1, −2 and −3, though one there may be stable. It may lie far lower, so any formation energy below may be far too high, and any charge beyond those that were calculated is a guess. As the Fermi level rises through the gap, the defect's charge goes from +1 to 0. (+1/0) lies 2.83 eV above the valence-band top and 0.99 eV below the conduction-band bottom: its electron traps itself on a single V (one with 4 O neighbours). That comes from the closed shell's own orbital, counted from the band edge, which avoids the self-interaction that spreads such a carrier. This level moves with that edge, so HSE06's shift is no part of its depth. A missing state could only deepen the donor level.", "At a charge of +1, it has 6 O at 1.87 to 2.07 Å, where Mg had 6 O at 2.03 to 2.30 Å. At a charge of 0 the defect has the trapped electron. 78% of its orbital is on one V, with 13% in all on two O nearby. The V's 4 bonds to O, of 1.69 to 1.82 Å, lengthen by between 0.05 and 0.08 Å.", "Formation energy, not settled: 1.31 eV with the Fermi level in mid-gap (−0.60 eV at the valence-band top and 2.23 eV at the conduction-band bottom), with chemical potentials, counted from the elements at 0 K, of −7.25 eV for Al and −5.56 eV for Mg, in equilibrium with elemental Ag, solid Ag₃VO₄ from the Materials Project, solid Mg₃V₂O₈ from the Materials Project, solid AgAlO₂ from the Materials Project and solid Mg₂V₂O₇ from the Materials Project. By these energies the crystal can't form from O₂ at 1000 K and 1 bar (−1.10 eV for O), so, of the growths that its competing phases allow, the one that needs the least of that gas is taken, whether or not it is the best. Where the energy is below zero, the defect would form until it had moved the Fermi level. These energies put the crystal 11 meV per atom above its competing phases of other formulas, which is within the functional's error, so it is taken as level with them, which narrows the chemical potentials' range or fixes them.", "At a charge of 0 the defect can capture a hole from the valence-band top, which frees 2.83 eV. Its luminescence isn't settled, since its levels aren't, so these numbers are only for information. The atoms then move, by 2.1 amu^½ Å in mass-weighted distance, and give 0.79 eV to phonons, so the emission peaks at 2.04 eV. Of that relaxation, 0.28 eV is the correction for the cell's size, mostly for the ions' polarisation beyond it. The motion and its forces are only those within the cell. By the forces that set off that motion, the phonons' mean energy is 79 meV, and so the Huang–Rhys factor is 10.0. That makes the band 0.59 eV wide at half its height in the cold, and 0.62 eV at 300 K. The two states' parabolas cross 1.3 eV up, which is the classical barrier to capture without light. Any error in HSE06's gap passes into these energies.", "At a charge of −1 the extra electrons spread widely from each of the search's usual starting structures that settled in PBEsol, whose conduction band lies too low. A DX centre isn't ruled out."]}, "run_times": {"this_property": ["Our DFT code, r²SCAN single point (28 atoms, 36 k-points): 16 s on 4 vCPUs (AMD EPYC).", "Our DFT code, HSE06 single point with band energies (28 atoms, 32 k-points, bands at 3 k-points): 2.3 min on 16 vCPUs (AMD EPYC).", "Our DFT code, r²SCAN single point with band energies (28 atoms, 64 k-points, bands at 4 k-points): 22 s on 4 vCPUs (AMD EPYC).", "Our DFT code, r²SCAN DFPT Γ-point phonons, permittivity and Born charges with their ground state (28 atoms, 48 k-points, further k-points of its own for the field's response): 2.2 min on 16 vCPUs (AMD EPYC).", "pydefect, finite-size charge corrections, 28 runs: 2 to 4 s each on 4 vCPUs (AMD EPYC), summing to 80 s.", "Its runs, timed or not, include those on the perfect crystal, and any on an element, but not those behind its hull of competing phases."]}}